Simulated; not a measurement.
{"formula": "Ca2Ni3PtGe4", "space_group": "P-4m2", "property": "orbital make-up of the electronic states", "method": {"name": "r²SCAN, with Löwdin's projections of the states", "program": "our DFT code", "known_error": "In our tests on 61 crystals, our DFT code and VASP agreed within 0.05 eV on a centre and 1 point on a share nine times in ten, but another choice of orbitals often changes a share by 10 to 60% of itself, and typically moves a centre by 0.1 eV, or by 0.3 for an early metal's d and 0.7 for a metal's p."}, "notes": ["Our DFT code projects the states on free atoms' orbitals, made orthogonal by Löwdin's method, and our own script averages over energy, so counts and shares are approximate.", "A shell's centre is the mean energy of the middle 80% of its filled states, over all its element's atoms, and its marks are the means around their 10% and 90% points. Its count includes its share of the bonds, so a formally empty shell has one too.", "Energies are from the Fermi level, and states are counted down to −12 eV, or −17 for Ge 4s and Ge 4p. A shell may have gaps between its marks, so its centre is a mean and needn't be a level. Weight in a distant band can pull a mark far out, and the centre too.", "Densities of states are of both spins, and are converged to about 5%, except beside narrow peaks and in dips. Those at the Fermi level are averaged over about 0.1 eV, so beside a steep edge they take in its tail.", "The rest of the states lies in shells that aren't named, such as most elements' outer s, or in no orbital, as between the atoms. Most metals' empty p shells aren't projected on, so their neighbours' counts and shares take in part of that weight.", "The empty d shell of Ca is projected on for the shares, and not for the counts.", "The d shell of Ca is wide enough to take in part of the neighbours' states, so its weight at the Fermi level can be too high.", "These states are calculated without spin–orbit coupling, which would split Pt 5d."], "caution": "The crystal's structure or ground state is in some doubt; see the notes after the results.", "values": {"filled_shells": {"Ni 3d": {"electrons_per_atom": 8.9, "centre_eV": -2.15, "lower_mark_eV": -3.5, "upper_mark_eV": -1.1}, "Pt 5d": {"electrons_per_atom": 9.0, "centre_eV": -4.13, "lower_mark_eV": -5.8, "upper_mark_eV": -2.0}, "Ge 4s": {"electrons_per_atom": 1.5, "centre_eV": -9.06, "lower_mark_eV": -11.1, "upper_mark_eV": -3.6}, "Ge 4p": {"electrons_per_atom": 3.2, "centre_eV": -3.48, "lower_mark_eV": -6.5, "upper_mark_eV": -0.7}}, "states_at_the_fermi_level_per_eV_per_atom": 0.43, "mean_states_per_eV_per_atom_in_ranges_from_the_fermi_level": {"−1.5 to 0 eV": 0.59, "−0.3 to 0 eV": 0.43, "0 to 0.3 eV": 0.5, "0 to 1.5 eV": 0.39}, "shares_at_the_fermi_level_percent": {"Ge 4p": 34, "Ni 3d": 33, "Ca 3d": 14, "Pt 5d": 9, "Ge 4s": 2, "the rest": 7}, "states_at_the_fermi_level_per_eV_per_atom_of_its_element": {"Ca 3d": 0.31, "Ni 3d": 0.48, "Pt 5d": 0.37, "Ge 4s": 0.025, "Ge 4p": 0.37}}, "structure": {"cell": {"a": 4.082, "c": 9.972}, "sites": [["Ca", "2g", 0, 0.5, 0.2567], ["Ni", "1a", 0, 0, 0], ["Ni", "2g", 0, 0.5, 0.6238], ["Pt", "1b", 0.5, 0.5, 0], ["Ge", "1c", 0.5, 0.5, 0.5], ["Ge", "1d", 0, 0, 0.5], ["Ge", "2g", 0, 0.5, 0.8592]], "relaxed_in": "r²SCAN", "starting_structure": "a calculated one from the Alexandria database"}, "ground_state": {"method": "r²SCAN", "program": "our DFT code", "energy_above_hull_meV_per_atom": 18, "magnetic_order": "ferromagnetic"}, "notes_on_the_results": {"notes": ["Within 1.5 eV of the Fermi level the density of states, per eV and atom and averaged over about 0.1 eV, is highest (0.87) at the lower end of that range. Within 1.5 eV of the Fermi level it is lowest (0.25) at +1.30 eV.", "The remaining notes are on the crystal's structure and ground state.", "DFT often gives a metal weak moments that the real one lacks, so this one's may not be real."]}, "run_times": {"this_property": ["Our DFT code, r²SCAN single point with density of states, 4 runs (10 atoms, 1,792-point k-mesh for the density of states, spin-polarised): from 67 s (324 k-points) to 1.9 min (1,014 k-points) on 16 vCPUs (AMD EPYC), summing to 5.6 min.", "Of these, the runs added for the analysis of the shells (methods run: r²SCAN) used 42 vCPU-minutes.", "Of these, the runs added for the analysis of the Fermi level (methods run: r²SCAN) used 48 vCPU-minutes.", "A calculation may also rest on runs that weren't added for it."]}}